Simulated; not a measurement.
{"formula": "Cu2WSe4", "space_group": "P-42m", "property": "Raman spectrum", "method": {"name": "harmonic modes at Γ, from force constants by displacements in r²SCAN+rVV10, and Born charges and Raman tensors by perturbation theory in r²SCAN, with Placzek's formula for a powder's areas at 532 nm and 300 K, off resonance", "program": "The DFT code, with our own scripts for the modes, their symmetries and their areas", "known_error": "In our tests on 40 insulators, half of 110 measured Raman lines were met within 1.4%, and nine in ten within 7%; the line of largest area was the one that is measured strongest in 8 of 10 crystals (whose spectra we took from memory), and no efficiency was set against a measured one."}, "notes": ["Strongest means of largest area. Widths aren't calculated, and a narrow line may stand taller.", "Only a few kinds of bond are examined in naming a mode's motion, so it may also stretch others.", "Polar modes are given at their transverse frequencies, with only the Raman area that is scattered within about 15 cm⁻¹ of those. Their longitudinal and oblique waves scatter at other frequencies, and are left out of the lines, the total and the shares.", "Copper's filled 3d levels lie too high in r²SCAN, which often makes the gap far too narrow, so the electrons' response may be several times too large.", "Stability away from Γ wasn't calculated.", "The values leave out spin–orbit coupling.", "The remaining notes are on the crystal's structure and ground state.", "r²SCAN+rVV10 puts Cu's and Ag's filled d levels too high, so such a compound's gap is typically 0.6 to 1.1 eV too narrow, and can close."], "caution": "Some of these results are doubtful; see the notes after them.", "values": {"lines_allowed_by_symmetry": 11, "strongest_line_cm-1": 272, "strongest_line_percent_of_area": 48, "strongest_line_efficiency_1e-9_per_cm_per_sr": 3500, "total_efficiency_1e-9_per_cm_per_sr": 7300, "lines": [{"frequency_cm-1": 76, "symmetry": "E", "area_percent_of_strongest": 17, "kinetic_energy_and_motion": "Se 66%, Cu 32%"}, {"frequency_cm-1": 88, "symmetry": "B2", "area_percent_of_strongest": 7, "kinetic_energy_and_motion": "Se 61%, W 30%"}, {"frequency_cm-1": 141, "symmetry": "A1", "area_percent_of_strongest": 43, "kinetic_energy_and_motion": "Se 100%"}, {"frequency_cm-1": 146, "symmetry": "E", "area_percent_of_strongest": 10, "kinetic_energy_and_motion": "Se 57%, W 30%"}, {"frequency_cm-1": 164, "symmetry": "E", "area_percent_of_strongest": 3, "kinetic_energy_and_motion": "Cu 68%, Se 30%; stretches Cu–Se"}, {"frequency_cm-1": 176, "symmetry": "B2", "area_percent_of_strongest": 2, "kinetic_energy_and_motion": "Cu 65%, Se 27%; stretches Cu–Se"}, {"frequency_cm-1": 185, "symmetry": "B1", "area_percent_of_strongest": 23, "kinetic_energy_and_motion": "Se 100%; stretches Cu–Se"}, {"frequency_cm-1": 204, "symmetry": "E", "area_percent_of_strongest": 3, "kinetic_energy_and_motion": "Cu 60%, Se 40%; stretches Cu–Se"}, {"frequency_cm-1": 272, "symmetry": "A1", "area_percent_of_strongest": 100, "kinetic_energy_and_motion": "Se 100%; stretches W–Se"}, {"frequency_cm-1": 304, "symmetry": "E", "area_percent_of_strongest": "<1", "kinetic_energy_and_motion": "Se 56%, W 36%; stretches W–Se"}, {"frequency_cm-1": 306, "symmetry": "B2", "area_percent_of_strongest": "<1", "kinetic_energy_and_motion": "Se 61%, W 33%; stretches W–Se"}], "optical_modes_by_where_symmetry_allows_them": {"Raman": "2A1 + B1", "Raman and infrared": "3B2 + 5E", "neither Raman nor infrared": "2A2"}, "mean_electronic_permittivity": 6.64}, "structure": {"cell": {"a": 5.511, "c": 5.514}, "sites": [["Cu", "2e", 0.5, 0, 0], ["W", "1a", 0, 0, 0], ["Se", "4n", 0.2433, 0.2433, 0.2559]], "relaxed_in": "r²SCAN+rVV10", "starting_structure": "a calculated one from the Alexandria database"}, "ground_state": {"method": "r²SCAN+rVV10", "program": "dft", "energy_above_hull_meV_per_atom": 14, "magnetic_order": "none"}, "notes_on_the_results": {"notes": ["In the vibration at 272 cm⁻¹, with the largest move of an atom taken as 0.1 Å, the first-order changes of length include +0.10 Å for W–Se (2.36 Å long) and +0.04 Å for Cu–Se (2.41 Å long).", "With a least direct gap of only 1.52 eV in r²SCAN+rVV10, the Raman strengths are rough, and in our test a gap of 1.2 eV gave ZnO the wrong strongest line. They grow fast as a gap narrows, so any error in the gap shows in them, and a laser of 2.33 eV that is near the real gap, or above it, gives other strengths, by resonance.", "The remaining notes are on the crystal's structure and ground state.", "Another structure of this formula, one from the Materials Project in space group I-42m, lies 8 meV per atom below the crystal."]}, "run_times": {"this_property": ["r²SCAN+rVV10 finite-difference Γ-point phonons with their ground state (7 atoms, 5×5×5 k-mesh): 28 s on 16 vCPUs (AMD EPYC).", "r²SCAN DFPT permittivity and Born charges with their ground state (7 atoms, 5×5×5 k-mesh, further k-points of its own for the field's response): 28 s on 16 vCPUs (Intel Xeon).", "r²SCAN DFPT Raman tensors and χ⁽²⁾ with their ground state (7 atoms, 4×4×4 k-mesh, 6×6×6 k-mesh for the density and further k-points of its own for the field's response): 80 s on 16 vCPUs (AMD EPYC).", "Together these used 36 vCPU-minutes."]}}